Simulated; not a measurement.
{"formula": "Ba2CdUO6", "space_group": "Fm-3m", "property": "effective masses", "method": {"name": "r²SCAN without spin–orbit coupling or phonons, as the bare bands' conductivity masses, averaged over each edge's carriers at 300 K", "program": "The DFT code and BoltzTraP2 26.3.1"}, "notes": ["The distance to the next band is the least at one k-point, among the states within 0.1 eV of the edge.", "Values are capped at 50 mₑ. A heavier mass is only rough, and the interpolation's noise can make it far too light.", "In reality an actinide's 5f bands are much changed by spin–orbit coupling and by correlation, which are left out, so the figures for any edge that is made of them are only a rough guide.", "The remaining notes are on the crystal's structure and ground state.", "A real form can lie above another if it is made at high pressure or temperature. DFT can also misrank two forms, as r²SCAN puts rutile above anatase, and hcp Co above bcc.", "Where empty 5f levels set the gap, that in r²SCAN can be far narrower than a hybrid functional's, and we haven't tested it against measurement.", "With spin–orbit coupling a gap in r²SCAN is usually too narrow, so it needn't be nearer the real one than the gap without."], "caution": "Some of these results are doubtful; see the notes after them.", "structure": {"cell": {"a": 8.651}, "sites": [["Ba", "8c", 0.25, 0.25, 0.25], ["Cd", "4a", 0, 0, 0], ["U", "4b", 0.5, 0.5, 0.5], ["O", "24e", 0.2606, 0, 0]], "relaxed_in": "r²SCAN", "starting_structure": "a calculated one from the Materials Project"}, "values": {"electron_mass_mₑ": "over 50", "electron_density_of_states_mass_mₑ": "over 50", "conduction_bottom_at": "L", "distance_to_the_next_conduction_band_eV": 0.87, "hole_mass_mₑ": 1.3, "hole_density_of_states_mass_mₑ": 11, "effective_density_of_valence_states_at_300_K_per_cm3": 9.3e+20, "valence_top_at": "L", "distance_to_the_next_valence_band_eV": 0.0}, "ground_state": {"method": "r²SCAN", "program": "dft", "energy_above_hull_meV_per_atom": 20, "magnetic_order": "none"}, "notes_on_the_results": {"notes": ["Electrons, whose edge lies at L: 1300 mₑ in all directions. Their density-of-states mass, with all bands and valleys, is 54 mₑ. At the edge's own wavevector, the next band lies 0.90 eV higher. Among the states within 0.1 eV of the edge, that vertical distance falls to about 0.87 eV.", "Two bands meet at the valence top.", "With spin–orbit coupling the conduction bottom is at X, so the electrons' masses may differ from these.", "The remaining notes are on the crystal's structure and ground state.", "The crystal lies 20 meV per atom above another structure of this formula, one from OQMD in space group C2/m."], "on_the_method": {"known_error": "We have no test on bands as narrow as its electrons', whose masses depend strongly on the functional, and whose real carriers often hop as small polarons."}}, "run_times": {"this_property": ["r²SCAN single point with band energies, 3 runs (10 atoms, 4×4×4 k-mesh): from 5 s (bands at 20 k-points) to 8 s (bands at 119 k-points) on 4 vCPUs (AMD EPYC), summing to 20 s.", "r²SCAN single point with band energies, 3 runs (10 atoms, 4×4×4 k-mesh): from 9 s (bands at 251 k-points) to 11 s (bands at 320 k-points) on 16 vCPUs (AMD EPYC), summing to 30 s.", "BoltzTraP2, band interpolation and Boltzmann transport (10 atoms, 3 bands, 469 irreducible k-points): 17 s on 4 vCPUs (AMD EPYC).", "Together these used 10 vCPU-minutes."]}}